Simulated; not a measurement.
{"material": "amorphous B₅₄N₄₆ at 2.716 g/cm³", "nominal_atomic_percent": {"B": 54.0, "N": 46.0}, "how_its_cells_were_made": "Learned potentials (NEPs) cooled 6 melts of about 100 atoms (starting temperature 4500 to 5200 K) at 39 to 180 K/ps, at the stated density. Of several coolings of each, the amorphous one of lowest energy was annealed by the learned potential PET-MAD. The amorphous ones were 4 from NEP89. VASP, in r²SCAN+rVV10 without spin, then relaxed each glass's atoms at 0 K. Springs hindered gas molecules from forming while it was hot. The density is an input. So fast a quench leaves far more dangling bonds than a real film has, and the composition may really crystallise or unmix.", "cell": "Number 1 of 4. One cell's values scatter about the glass's.", "atoms_in_the_cell": {"B": 54, "N": 46}, "structure": {"method": "A learned potential's quench, last relaxed in r²SCAN+rVV10 by our DFT code.", "cubic_cell_side_angstrom": 9.089, "positions_angstrom": {"B": [[7.05, 7.3, 5.68], [5.66, 5.5, 6.62], [1.7, 1.46, 2.58], [4.65, 7.62, 5.7], [5.01, 7.84, 1.26], [7.21, 2.47, 3.89], [0.34, 5.06, 5.12], [3.93, 3.98, 7.68], [2.41, 0.88, 0.29], [5.65, 3.22, 5.85], [7.07, 4.92, 4.81], [5.05, 6.43, 4.05], [2.48, 7.01, 1.36], [3.42, 3.4, 5.32], [8.57, 8.46, 2.02], [3.49, 6.56, 7.46], [0.17, 3.09, 8.08], [1.78, 5.23, 8.77], [1.46, 8.16, 8.02], [7.16, 1.91, 8.32], [0.66, 7.62, 5.53], [6.31, 2.01, 1.69], [1.44, 3.63, 6.82], [4.94, 1.97, 3.81], [6.68, 6.11, 0.59], [3.32, 9.06, 7.09], [5.16, 4.03, 3.05], [2.67, 4.17, 3.09], [8.22, 2.75, 6.06], [4.79, 0.29, 1.98], [5.79, 9.0, 4.05], [8.11, 0.26, 4.89], [5.78, 0.16, 7.01], [2.58, 5.84, 4.92], [7.44, 0.75, 2.39], [0.07, 0.25, 0.65], [9.08, 6.2, 1.29], [4.71, 1.67, 8.68], [3.78, 2.63, 1.32], [8.44, 6.71, 3.75], [4.25, 5.76, 0.27], [2.07, 0.8, 4.89], [1.21, 8.85, 2.92], [5.66, 3.81, 0.15], [0.95, 3.88, 2.76], [0.12, 0.89, 2.23], [2.52, 1.91, 7.29], [0.91, 2.92, 4.22], [7.97, 4.02, 1.0], [7.38, 8.63, 0.85], [8.73, 2.45, 2.91], [2.68, 7.77, 3.76], [0.71, 0.89, 6.7], [8.07, 8.68, 7.54]], "N": [[6.92, 8.34, 6.81], [1.6, 8.56, 4.47], [8.39, 5.33, 4.21], [4.92, 1.51, 1.17], [5.67, 5.18, 3.78], [2.72, 7.72, 7.51], [2.22, 7.86, 2.46], [4.66, 6.52, 6.69], [1.4, 8.97, 0.09], [8.71, 7.04, 2.45], [5.57, 5.22, 0.34], [5.87, 1.36, 7.81], [7.94, 0.46, 8.78], [1.39, 6.15, 0.76], [7.03, 3.28, 5.2], [5.82, 7.61, 4.63], [7.96, 5.46, 0.7], [3.86, 3.72, 2.4], [0.52, 3.62, 5.59], [0.97, 4.35, 8.02], [1.05, 2.02, 7.7], [5.23, 4.15, 6.87], [4.66, 0.58, 3.42], [8.95, 3.59, 1.9], [4.55, 8.93, 6.32], [4.6, 2.59, 5.06], [3.62, 6.9, 4.46], [8.73, 1.23, 5.72], [7.02, 0.74, 4.03], [4.37, 3.16, 8.91], [1.28, 6.18, 5.42], [3.39, 1.04, 8.25], [6.89, 5.83, 6.0], [6.84, 3.02, 0.6], [2.96, 4.51, 4.53], [5.97, 2.76, 3.02], [0.38, 8.31, 7.04], [2.9, 3.3, 6.73], [2.24, 0.84, 6.28], [3.9, 6.88, 1.05], [7.95, 2.88, 7.54], [3.26, 5.3, 8.32], [6.35, 7.52, 0.76], [2.01, 1.93, 4.03], [8.35, 7.77, 4.87], [2.51, 1.8, 1.38]]}}, "density": {"method": "It's an input.", "g_per_cm3": 2.72}, "pressure": {"method": "The static pressure at that density, in r²SCAN+rVV10 by our DFT code.", "known_error": "It was within 1.5 GPa of VASP's in 19 films. It depends on the quench, and isn't a prediction of a deposited film's stress.", "gpa": 1.5}, "thermal_conductivity": {"method": "Calculated by the harmonic theory of Allen and Feldman, in r²SCAN+rVV10 without spin, by our plane-wave PAW DFT code. That relaxed the cell's atoms again at its volume, to 0.003 eV/Å, and found its force constants by perturbation theory, at 500 eV and the k-point (¼, ¼, ¼). They were interpolated to 4×4×4 wavevectors, with the long-ranged forces of the Born charges. A mode's diffusivity sums its couplings to the others by the heat flux, and we gave that sum's delta function a Gaussian's standard deviation of 2.4 meV, which is four spacings of the lower half of the modes. The modes have Bose–Einstein statistics, and the structure is frozen at every temperature. Anharmonicity, the long free paths of sound waves, any electrons' heat and a film's interfaces are left out.", "known_error": "It failed its check, and can read far too low. For 17 films of silicon nitride, silicon and carbon at room temperature, it gave a median 0.7 of the measured value, and 0.4 to 1.0 for eight in ten. It told them apart no better than one constant does. Hydrogenated silicon came out at a third of the measured value, and a bulk diamond-like carbon at under a tenth. Three carbon films read 0.8 to 1.5 at room temperature, and 0.4 to 0.9 at 100 K.", "cautions": ["Some of these results are doubtful; see the notes after them."], "at_300_k_w_per_m_k": 1.83, "along_x_y_and_z_at_300_k_w_per_m_k": [2.05, 1.94, 1.51], "by_temperature_w_per_m_k": {"100 K": 0.452, "150 K": 0.826, "200 K": 1.2, "250 K": 1.54, "300 K": 1.83, "400 K": 2.27, "500 K": 2.57, "600 K": 2.77}, "notes_on_the_results": {"cautions": ["In this cell, halving or doubling the Gaussian changes the value at 100 K by 29%."]}}, "dielectric_response": {"method": "Perturbation theory in r²SCAN+rVV10 by our DFT code, on a shifted 2×2×2 mesh, with the ions' part from the harmonic modes at Γ. One soft mode can dominate that part in a cell.", "known_error": "These weren't checked against measurements, and defect levels in a quenched cell's gap can inflate them. In 16 cells the electronic constant was a median 7% above that of a method in VASP, and the static one 11%.", "electronic_dielectric_constant": 5.66, "static_dielectric_constant": 10.1, "mean_born_charges_e": {"B": 1.89, "N": -2.22}}, "notes_on_the_results": {"remarks": ["2 of the 6 melts ended with crystallites or stacked layers, and are left out."]}, "run_times": ["r²SCAN+rVV10 relaxation, perturbation theory with a field and Allen–Feldman sums in our DFT code (100 atoms): 367 s on 16 vCPUs (AMD EPYC)."]}